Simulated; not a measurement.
{"formula": "Sr6NiRu2O12", "space_group": "C2/m", "property": "altermagnetism and spin splitting", "method": {"name": "r²SCAN+U (U = 2.4 eV on Ni)", "program": "dft", "known_error": "Its classing of a given order agreed with a second analysis for all 137 antiferromagnets in our tests, so it is as sure as the calculated order and structure."}, "notes": ["In the calculated order, spins are opposed in all of the Ru–Ru pairs at 3.91 Å and in none at 5.50 Å. The real crystal's pattern can be another.", "The remaining notes are on the crystal's structure and ground state.", "r²SCAN+U can choose the wrong magnetic order, or give one to a crystal that really has none."], "caution": "The crystal's structure or ground state is in some doubt; see the notes after the results.", "values": {"is_altermagnet": false, "largest_spin_moment_within_a_sphere_μB": 1.68}, "structure": {"cell": {"a": 16.538, "b": 5.517, "c": 6.882, "beta": 113.59}, "sites": [["Sr", "4i", 0.112, 0, 0.7089], ["Sr", "4i", 0.2075, 0, 0.2907], ["Sr", "4i", 0.4516, 0, 0.7127], ["Ni", "2a", 0, 0, 0], ["Ru", "4i", 0.3339, 0, 0.0009], ["O", "4e", 0.25, 0.25, 0], ["O", "4i", 0.0561, 0, 0.3305], ["O", "4i", 0.2805, 0, 0.683], ["O", "4i", 0.3855, 0, 0.3162], ["O", "8j", 0.0859, 0.2581, 0.0001]], "relaxed_in": "r²SCAN+U (U = 2.4 eV on Ni)", "starting_structure": "a guess, made by putting other elements into another crystal's structure, and relaxing or resizing it with learned potentials"}, "ground_state": {"method": "r²SCAN+U", "program": "dft", "energy_above_hull_meV_per_atom": 0, "magnetic_order": "antiferromagnetic"}, "notes_on_the_results": {"notes": ["It isn't an altermagnet, since a translation takes one spin's atoms to the other's, which makes the two spins' bands the same at every k-point. None of the orders that were searched is one.", "The remaining notes are on the crystal's structure and ground state.", "The crystal has moments on Ru, which has no U, and in our tests on such compounds the gap in r²SCAN+U was typically a third of HSE06's.", "The ground state leaves out spin–orbit coupling, which is strong on Ru, and can change or remove the moments, and with them the order and any gap."]}}